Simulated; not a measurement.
{"formula": "Fe4Al3Ge", "space_group": "P4/mmm", "property": "plasma frequency and Fermi velocity", "method": {"name": "r²SCAN", "program": "The DFT code and BoltzTraP2 26.3.1", "known_error": "In our tests on 28 metals, its plasma frequencies missed the measured ones by 13% in the median and were mostly too high, most of all in the magnets Fe and FeSn, at 1.7 and 2.6 times the measured."}, "notes": ["BoltzTraP2 interpolated the bands from 486 irreducible k-points. The sums over the Fermi surface are at 300 K, without spin–orbit coupling, averaged over magnetic domains. The plasma frequency is Drude's, unscreened. All electrons are taken to have one mean free path λ, which isn't calculated. Correlations that make electrons heavier are left out.", "These are the figures of the magnetic order that is given, and can change much with that order.", "The remaining notes are on the crystal's structure and ground state.", "r²SCAN puts the magnetic metals Cr, Fe and Co too low in energy beside many of their compounds, so one that has been made can seem unstable, most of all where that element is among its competing phases.", "r²SCAN can give a metal moments that are too large, or that the real one lacks, and can choose the wrong order."], "caution": "The crystal's structure or ground state is in some doubt; see the notes after the results.", "structure": {"cell": {"a": 2.907, "c": 11.659}, "sites": [["Fe", "2g", 0, 0, 0.1275], ["Fe", "2g", 0, 0, 0.3824], ["Al", "1c", 0.5, 0.5, 0], ["Al", "2h", 0.5, 0.5, 0.2543], ["Ge", "1d", 0.5, 0.5, 0.5]], "relaxed_in": "r²SCAN", "starting_structure": "a calculated one from the Alexandria database"}, "values": {"plasma_frequency_eV": 3.88, "rms_fermi_velocity_1e5_m_per_s": 3.36, "resistivity_times_mean_free_path_1e-16_ohm_m2": 11.8, "lowest_plasma_frequency_eV": 3.25, "highest_plasma_frequency_eV": 4.16, "resistivity_times_mean_free_path_along_best_axis_1e-16_ohm_m2": 10.0, "resistivity_times_mean_free_path_along_worst_axis_1e-16_ohm_m2": 18.6}, "ground_state": {"method": "r²SCAN", "program": "dft", "energy_above_hull_meV_per_atom": 127, "magnetic_order": "antiferromagnetic"}, "notes_on_the_results": {"notes": ["The plasma frequency is 4.16 eV in the ab plane and 3.25 along c, with a root mean square of 3.88.", "The resistivity times λ is 10.0 × 10⁻¹⁶ Ω m² in the ab plane and 18.6 along c, with a harmonic mean of 11.8.", "The remaining notes are on the crystal's structure and ground state.", "Another structure of this formula, one from our own calculations in space group I4/mmm, lies 21 meV per atom below the crystal.", "In its magnetic order, a distortion strains the crystal by up to 2.2%, which is averaged out in the structure that is given."]}, "run_times": {"this_property": ["r²SCAN single point with band energies, 5 runs (16 atoms, 432 k-points, spin-polarised): from 19 s (bands at 78 k-points) to 52 s (bands at 486 k-points) on 16 vCPUs (AMD EPYC), summing to 2.9 min.", "BoltzTraP2, band interpolation and Boltzmann transport, 3 runs (16 atoms): from 5 s (20 bands, 78 irreducible k-points) to 10 s (22 bands, 486 irreducible k-points) on 4 vCPUs (Intel Xeon), summing to 21 s.", "Together these used 47 vCPU-minutes."]}}